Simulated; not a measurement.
{"formula": "Na3LiNiSeO6", "space_group": "C2", "property": "refractive index and optical absorption", "method": {"name": "r²SCAN+U by independent particles, moved to HSE06's gap, without excitons, local fields, phonons or spin–orbit coupling", "program": "dft", "known_error": "We have no test on magnets, and in our tests on 54 other crystals with direct gaps over 1.2 eV, it missed the refractive index measured below the gap by 3% on average."}, "notes": ["In a magnet one shift for all transitions is crude, and those within an ion's own shell, which colour many such crystals, are missing.", "The onsets share the error of HSE06's gap. In our tests on 44 magnetic insulators of 3d metals, HSE06 missed the measured gap, mostly an edge of absorption, by 0.7 eV on average, and was usually too wide.", "The remaining notes are on the crystal's structure and ground state.", "In our tests on oxides of divalent Mn or Ni, the gap in r²SCAN with a U was mostly too narrow, by up to 1.8 eV.", "r²SCAN+U can choose the wrong magnetic order, or give one to a crystal that really has none."], "caution": "The crystal's structure or ground state is in some doubt; see the notes after the results.", "structure": {"cell": {"a": 5.17, "b": 8.932, "c": 5.507, "beta": 108.54}, "sites": [["Na", "2a", 0, 0, 0], ["Na", "2a", 0, 0.3201, 0], ["Na", "2a", 0, 0.6704, 0], ["Li", "2b", 0, 0.163, 0.5], ["Ni", "2b", 0, 0.8307, 0.5], ["Se", "2b", 0, 0.4966, 0.5], ["O", "4c", 0.2086, 0.6457, 0.6976], ["O", "4c", 0.2181, 0.3512, 0.6983], ["O", "4c", 0.2255, 0.4936, 0.3041]], "relaxed_in": "r²SCAN+U (U = 2.4 eV on Ni)", "starting_structure": "a calculated one from the Open Quantum Materials Database"}, "values": {"refractive_index_at_long_wavelengths": 1.8, "electronic_permittivity": 3.25, "refractive_index_at_589_nm": 1.83, "refractive_index_at_589_nm_by_polarisation": {"perpendicular to the ab plane": 1.79, "along b": 1.86, "along a": 1.86}, "birefringence_at_long_wavelengths": 0.066, "birefringence_at_589_nm": 0.073, "abbe_number": 36, "onset_of_direct_absorption_at_1_per_μm_eV": 4.32, "onset_above_band_gap_eV": 0.85, "onset_of_direct_absorption_at_10_per_μm_eV": 5.02, "direct_absorption_at_589_nm_per_μm": 0, "efficiency_of_an_ideal_solar_cell_0.5_μm_thick_by_direct_absorption_percent": 0.1}, "ground_state": {"method": "r²SCAN+U", "program": "dft", "energy_above_hull_meV_per_atom": 19, "magnetic_order": "ferromagnetic", "kind_of_order_is_decided_in_this_method": false}, "notes_on_the_results": {"notes": ["Every transition is moved up by 1.17 eV, which makes the least direct gap 3.49 eV, as in HSE06. That is also its band gap, to within 0.02 eV.", "The transition across r²SCAN+U's least direct gap, at Γ, is weak: its Kane energy 2|p|²/m is 0.02 eV, as a mean over polarisations. The first transition at that point whose mean Kane energy is 1 eV or more lies 1.12 eV higher.", "Direct absorption that is under 1 per μm, but can still matter in a thick piece, begins at the least direct gap of 3.49 eV.", "Some polarisation reaches 1 per μm at 4.24 eV, and at 4.61 eV all of them do, a spread of 0.37 eV. The first polarisation lies along a and the last perpendicular to the ab plane, 88° apart.", "Up to 10 eV, the mean ε₂, smoothed by 0.1 eV, has peaks of 2.1 at 6.0 eV and 1.7 at 7.0 eV.", "The remaining notes are on the crystal's structure and ground state.", "The magnetic order is undecided, since the lowest states are too close to rank with confidence.", "The gap depends on the order: in r²SCAN+U and on the same k-points, another state, with opposed spins and no net moment, has a gap that is 0.05 eV wider."]}, "run_times": {"this_property": ["HSE06 single point with band energies (12 atoms, 63 k-points, bands at 7 k-points, spin-polarised): 45 s on 16 vCPUs (AMD EPYC).", "r²SCAN+U single point with independent-particle optics (12 atoms, 360 k-points, 86 bands, k·p interpolation between the k-points, spin-polarised): 59 s on 16 vCPUs (AMD EPYC).", "r²SCAN+U single point with independent-particle optics (12 atoms, 360 k-points, 1 k-point for the optics, 22 empty bands, spin-polarised): 40 s on 16 vCPUs (AMD EPYC).", "Together these used 38 vCPU-minutes."]}}